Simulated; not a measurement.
{"formula": "Ag3In2Ga2", "space_group": "C2/m", "property": "orbital make-up of the electronic states", "method": {"name": "r²SCAN, with Löwdin's projections of the states", "program": "our DFT code", "known_error": "In our tests on 61 crystals, our DFT code and VASP agreed within 0.05 eV on a centre and 1 point on a share nine times in ten, but another choice of orbitals often changes a share by 10 to 60% of itself, and typically moves a centre by 0.1 eV, or by 0.3 for an early metal's d and 0.7 for a metal's p."}, "notes": ["Our DFT code projects the states on free atoms' orbitals, made orthogonal by Löwdin's method, and our own script averages over energy, so counts and shares are approximate.", "A shell's centre is the mean energy of the middle 80% of its filled states, over all its element's atoms, and its marks are the means around their 10% and 90% points. Its count includes its share of the bonds, so a formally empty shell has one too.", "Energies are from the Fermi level, and states are counted down to −12 eV, or −17 for In 5s, In 5p, Ga 4s and Ga 4p. A shell may have gaps between its marks, so its centre is a mean and needn't be a level. Weight in a distant band can pull a mark far out, and the centre too.", "Densities of states are of both spins, and are converged to about 5%, except beside narrow peaks and in dips. Those at the Fermi level are averaged over about 0.1 eV, so beside a steep edge they take in its tail.", "The rest of the states lies in shells that aren't named, such as most elements' outer s, or in no orbital, as between the atoms. Most metals' empty p shells aren't projected on, so their neighbours' counts and shares take in part of that weight.", "These states are calculated without spin–orbit coupling, which would split In 5p."], "structure": {"cell": {"a": 12.663, "b": 4.678, "c": 5.214, "beta": 114.22}, "sites": [["Ag", "2a", 0, 0, 0], ["Ag", "4i", 0.2585, 0, 0.1599], ["In", "4i", 0.3761, 0, 0.7492], ["Ga", "4i", 0.1127, 0, 0.5996]], "relaxed_in": "r²SCAN", "starting_structure": "a calculated one from the Alexandria database"}, "values": {"filled_shells": {"Ag 4d": {"electrons_per_atom": 9.8, "centre_eV": -5.38, "lower_mark_eV": -6.3, "upper_mark_eV": -4.2}, "In 5s": {"electrons_per_atom": 1.2, "centre_eV": -5.6, "lower_mark_eV": -8.8, "upper_mark_eV": -1.3}, "In 5p": {"electrons_per_atom": 2.1, "centre_eV": -3.49, "lower_mark_eV": -7.9, "upper_mark_eV": -0.6}, "Ga 4s": {"electrons_per_atom": 1.3, "centre_eV": -6.24, "lower_mark_eV": -9.2, "upper_mark_eV": -1.5}, "Ga 4p": {"electrons_per_atom": 2.2, "centre_eV": -3.53, "lower_mark_eV": -7.5, "upper_mark_eV": -0.7}}, "states_at_the_fermi_level_per_eV_per_atom": 0.3, "mean_states_per_eV_per_atom_in_ranges_from_the_fermi_level": {"−1.5 to 0 eV": 0.32, "−0.3 to 0 eV": 0.28, "0 to 0.3 eV": 0.28, "0 to 1.5 eV": 0.31}, "shares_at_the_fermi_level_percent": {"In 5p": 31, "Ga 4p": 29, "In 5s": 12, "Ga 4s": 10, "Ag 4d": 8, "the rest": 11}, "states_at_the_fermi_level_per_eV_per_atom_of_its_element": {"Ag 4d": 0.053, "In 5s": 0.12, "In 5p": 0.33, "Ga 4s": 0.11, "Ga 4p": 0.3}}, "ground_state": {"method": "r²SCAN", "program": "our DFT code", "energy_above_hull_meV_per_atom": 60, "magnetic_order": "none"}, "notes_on_the_results": {"notes": ["Within 1.5 eV of the Fermi level the density of states, per eV and atom and averaged over about 0.1 eV, is highest (0.40) at +1.40 eV. Within 1.5 eV of the Fermi level it is lowest (0.23) at +0.35 eV."]}, "run_times": {"this_property": ["Our DFT code, r²SCAN single point with density of states (7 atoms, 8×8×8 k-mesh, 3,150-point k-mesh for the density of states): 38 s on 16 vCPUs (AMD EPYC)."]}}